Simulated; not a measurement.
{"formula": "Sr2Eu(PO4)2", "space_group": "R-3m", "property": "effective masses", "method": {"name": "r²SCAN without spin–orbit coupling or phonons, as the bare bands' conductivity masses, averaged over each edge's carriers at 300 K", "program": "The DFT code and BoltzTraP2 26.3.1", "known_error": "We have no test on magnets or on bands as narrow as its holes', whose masses depend strongly on the functional, and whose real carriers often hop as small polarons."}, "notes": ["A carrier's mass is the harmonic mean over directions.", "The distance to the next band is the least at one k-point, among the states within 0.1 eV of the edge.", "A density-of-states mass is that of one band with both spins which would hold as many carriers.", "Spin–orbit coupling on its heavy atoms can change the masses markedly.", "The moments are held in their order, which a real crystal may have lost at 300 K. Another order, even of nearly the same energy, can halve or double a heavy mass.", "Values are capped at 50 mₑ. A heavier mass is only rough, and the interpolation's noise can make it far too light.", "r²SCAN puts europium's filled 4f states too high, so the holes here may be theirs where a real crystal's aren't.", "Coordinates of k are in the reciprocal axes of the conventional cell.", "The remaining notes are on the crystal's structure and ground state.", "r²SCAN can make the volume of a compound of divalent Eu 5% too small.", "r²SCAN puts europium's filled 4f states too high, so the real gap may be much wider than r²SCAN's.", "r²SCAN can choose the wrong magnetic order, or give one to a crystal that really has none."], "caution": "Some of these results are doubtful; see the notes after them.", "values": {"electron_mass_mₑ": 0.48, "electron_masses_by_direction_mₑ": {"in the ab plane": 0.44, "along c": 0.6}, "electron_density_of_states_mass_mₑ": 0.3, "effective_density_of_conduction_states_at_300_K_per_cm3": 4.1e+18, "conduction_bottom_at": "Γ", "distance_to_the_next_conduction_band_of_its_spin_eV": 0.65, "distance_to_the_conduction_bottom_of_the_other_spin_eV": 0.29, "hole_mass_mₑ": "over 50", "hole_masses_by_direction_mₑ": {"in the ab plane": "over 50", "along c": "over 50"}, "hole_density_of_states_mass_mₑ": 36, "effective_density_of_valence_states_at_300_K_per_cm3": 5.3e+21, "valence_top_at": "zone-boundary point k = (0.5, 0, 0.5)", "distance_to_the_next_valence_band_of_its_spin_eV": 0.0, "distance_to_the_valence_top_of_the_other_spin_eV": "over 3"}, "structure": {"cell": {"a": 5.391, "c": 19.838}, "sites": [["Sr", "6c", 0, 0, 0.2067], ["Eu", "3a", 0, 0, 0], ["P", "6c", 0, 0, 0.4068], ["O", "6c", 0, 0, 0.3296], ["O", "18h", 0.156, 0.844, 0.5667]], "relaxed_in": "r²SCAN", "starting_structure": "a calculated one from the Open Quantum Materials Database"}, "ground_state": {"method": "r²SCAN", "program": "dft", "energy_above_hull_meV_per_atom": 12, "magnetic_order": "ferromagnetic", "kind_of_order_is_decided_in_this_method": false}, "notes_on_the_results": {"notes": ["Holes, whose edge lies at the zone-boundary point k = (0.5, 0, 0.5): 96 mₑ in the ab plane and 760 along c, with a harmonic mean of 140. Their density-of-states mass, that of one band with both spins which would hold as many carriers as all their valleys do, is 35.6 mₑ. At the edge's own wavevector, the next band of its spin lies 0.07 eV lower. Among the states within 0.1 eV of the edge, that vertical distance falls to zero. The other spin's edge lies about 5.01 eV lower.", "The gap of these bands, 1.22 eV, is well under HSE06's, 3.40, so their edges may be other states than the real ones, or have other shapes.", "The remaining notes are on the crystal's structure and ground state.", "The magnetic order is undecided, since the lowest states are too close to rank with confidence.", "The gap depends on the order: in r²SCAN and on the same k-points, another state, with opposed spins and no net moment, has a gap that is 0.12 eV wider."]}, "run_times": {"this_property": ["r²SCAN single point with band energies, 5 runs (13 atoms, 242 k-points, spin-polarised): from 12 s (bands at 40 k-points) to 40 s (bands at 320 k-points) on 16 vCPUs (Intel Xeon), summing to 2.0 min.", "r²SCAN single point with band energies (13 atoms, 242 k-points, bands at 3 k-points, spin-polarised): 23 s on 4 vCPUs (Intel Xeon).", "BoltzTraP2, band interpolation and Boltzmann transport (13 atoms, 11 bands, 147 irreducible k-points): 13 s on 4 vCPUs (AMD EPYC).", "Together these used 34 vCPU-minutes."]}}